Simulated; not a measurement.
{"formula": "Mg3Cu2Ga3", "space_group": "Cmcm", "property": "relaxed structure and formation energy", "method": {"name": "r²SCAN", "program": "dft", "known_error": "On alloys and other crystals with few anions or none in our tests, it missed measured formation enthalpies by 0.05 eV per atom and volumes by 1.5% on average. Its competing phases and elements may have used any of our builds. Put on one zero, their energies agreed within 0.13 meV per atom in nine of ten, but about one magnetic run in fifty ended in another state."}, "notes": ["A learned potential took the relaxation's first steps, and DFT finished it. No distortion of lower symmetry was looked for, except any that an order of spins or orbitals brings, so the crystal may be unstable against one.", "The hull is built from a list of measured and predicted phases of these elements, in the same method. Most of those were relaxed by a learned potential and then loosely by DFT, which in a few left the potential's cell as it was.", "In our tests the cohesive energies of 22 transition metals missed by 0.4 eV per atom on average, and a compound carries its elements' errors in proportion.", "The states at the Fermi level are averaged over about 0.1 eV.", "A label such as Mg1 counts that element's sites, in the structure's order.", "The formation energy is relative to hcp Mg, fcc Cu and α-Ga.", "Our list of phases has no other structure of this formula, so none was compared."], "structure": {"cell": {"a": 4.143, "b": 9.69, "c": 13.525}, "sites": [["Mg", "4c", 0, 0.1463, 0.25], ["Mg", "8f", 0, 0.4228, 0.1124], ["Cu", "8f", 0, 0.2888, 0.6053], ["Ga", "4c", 0, 0.8574, 0.25], ["Ga", "8f", 0, 0.1232, 0.0392]], "relaxed_in": "r²SCAN", "before_relaxation": {"source": "a calculated one from the Alexandria database", "space_group": "Cmcm", "cell": {"a": 4.179, "b": 9.714, "c": 13.806}, "sites": [["Mg", "4c", 0, 0.1498, 0.25], ["Mg", "8f", 0, 0.4251, 0.1127], ["Cu", "8f", 0, 0.2876, 0.6079], ["Ga", "4c", 0, 0.8623, 0.25], ["Ga", "8f", 0, 0.1248, 0.0379]]}}, "values": {"formation_energy_eV_per_atom": -0.166, "energy_above_hull_meV_per_atom": 45, "cohesive_energy_eV_per_atom": 2.85, "band_gap_eV": 0.0, "states_at_fermi_level_per_eV_per_atom": 0.31, "unenhanced_sommerfeld_coefficient_mJ_per_K2_per_mol_of_atoms": 0.73, "density_g_per_cm3": 5.01, "volume_Å3_per_atom": 16.97, "magnetic_order": "none", "dimensions_of_bonding": 3, "is_polar": false, "nearest_neighbours_Å": {"Cu–Ga": 2.41, "Mg–Cu": 2.8, "Mg–Ga": 2.8}, "neighbours": {"Mg1": "5 Ga (1 at 2.80, 2 at 2.86 and 2 at 2.91 Å), 4 Cu at 2.92 Å and 6 Mg (2 at 3.26 and 4 at 3.53 Å)", "Mg2": "4 Cu (1 at 2.80, 2 at 2.92 and 1 at 3.22 Å), 7 Ga at 2.86 to 3.07 Å and 4 Mg (1 at 3.26, 1 at 3.39 and 2 at 3.53 Å)", "Cu": "4 Ga (2 at 2.41, 1 at 2.42 and 1 at 2.53 Å) and 6 Mg (1 at 2.80, 4 at 2.92 and 1 at 3.22 Å)", "Ga1": "2 Cu at 2.42 Å (108° apart) and 7 Mg (1 at 2.80, 4 at 2.86 and 2 at 2.91 Å)", "Ga2": "3 Cu (2 at 2.41 and 1 at 2.53 Å), 1 Ga at 2.61 Å and 6 Mg at 2.86 to 3.07 Å"}, "shortest_distances_of_other_pairs_Å": {"Cu–Cu": 3.6}, "lowest_mixture_of_other_formulas": [{"formula": "MgCuGa", "space_group": "Cmcm", "share_of_atoms": 0.75, "formation_energy_eV_per_atom": -0.224, "structure_is_from": "our own calculations"}, {"formula": "MgGa", "space_group": "Cmcm", "share_of_atoms": 0.25, "formation_energy_eV_per_atom": -0.173, "structure_is_by_analogy": true}], "energy_above_that_mixture_meV_per_atom": 45}, "notes_on_the_results": {"notes": ["The relaxed crystal is itself among the listed phases, one from Alexandria.", "No moments survive from a start with parallel spins."]}, "run_times": {"relaxation_and_ground_state": ["The learned potential PET-MAD, first guess at the structure, which DFT may not use (16 atoms): 11 s on 4 vCPUs (AMD EPYC).", "r²SCAN single point, 2 runs (16 atoms): 14 s (120 k-points, light settings) and 22 s (40 k-points, spin-polarised) on 4 vCPUs (AMD EPYC).", "r²SCAN single point, 2 runs (16 atoms): 10 s (120 k-points, spin-polarised, light settings) and 14 s (384 k-points) on 16 vCPUs (AMD EPYC).", "r²SCAN relaxation, 2 runs (16 atoms, 4 steps): 12 s (160 k-points) and 24 s (384 k-points) on 16 vCPUs (AMD EPYC).", "r²SCAN single point with band energies (16 atoms, 160 k-points, bands at 169 k-points): 25 s on 16 vCPUs (AMD EPYC).", "Together these used 26 vCPU-minutes."]}}